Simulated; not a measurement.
{"formula": "ZrNb3In2C2", "space_group": "P3m1", "property": "relaxed structure and formation energy", "method": {"name": "r²SCAN", "program": "dft", "known_error": "On alloys and other crystals with few anions or none in our tests, it missed measured formation enthalpies by 0.05 eV per atom and volumes by 1.5% on average. Its competing phases and elements may have used any of our builds. Put on one zero, their energies agreed within 0.13 meV per atom in nine of ten, but about one magnetic run in fifty ended in another state."}, "notes": ["A learned potential took the relaxation's first steps, and DFT finished it. No distortion of lower symmetry was looked for, except any that an order of spins or orbitals brings, so the crystal may be unstable against one.", "The hull is built from a list of measured and predicted phases of these elements, in the same method. Most of those were relaxed by a learned potential and then loosely by DFT, which in a few left the potential's cell as it was.", "In our tests the cohesive energies of 22 transition metals missed by 0.4 eV per atom on average, and a compound carries its elements' errors in proportion.", "The states at the Fermi level are averaged over about 0.1 eV.", "A label such as Nb1 counts that element's sites, in the structure's order.", "The formation energy is relative to ω-Zr (lower in r²SCAN than its usual form), bcc Nb, tetragonal In and graphite.", "Our list of phases has no other structure of this formula, so none was compared."], "values": {"formation_energy_eV_per_atom": -0.6, "energy_above_hull_meV_per_atom": 13, "cohesive_energy_eV_per_atom": 6.23, "band_gap_eV": 0.0, "states_at_fermi_level_per_eV_per_atom": 0.33, "unenhanced_sommerfeld_coefficient_mJ_per_K2_per_mol_of_atoms": 0.78, "density_g_per_cm3": 7.91, "volume_Å3_per_atom": 16.36, "magnetic_order": "none", "dimensions_of_bonding": 3, "is_polar": true, "nearest_neighbours_Å": {"Nb–C": 2.2, "Zr–C": 2.27, "Nb–In": 3.04}, "neighbours": {"Zr": "3 C at 2.27 Å, 3 Nb at 3.12 Å, 3 In at 3.15 Å and 6 Zr at 3.21 Å", "Nb1 and Nb2": "3 C at 2.20 Å, 9 Nb at 3.00 to 3.21 Å and 3 In at 3.04 to 3.05 Å", "Nb3": "3 C at 2.20 Å, 3 In at 3.04 Å, 3 Zr at 3.12 Å and 6 Nb at 3.21 Å", "In1": "6 Nb at 3.04 Å and 6 In at 3.21 Å [anticuboctahedron]", "In2": "3 Nb at 3.05 Å, 3 Zr at 3.15 Å and 6 In at 3.21 Å [anticuboctahedron]", "C1": "6 Nb at 2.20 Å [CNb₆ octahedron, angles 86 to 94°]", "C2": "3 Nb at 2.20 Å and 3 Zr at 2.27 Å [CNb₃Zr₃ octahedron]"}, "lowest_mixture_of_other_formulas": [{"formula": "Zr2Nb4In3C3", "space_group": "C2/c", "share_of_atoms": 0.75, "formation_energy_eV_per_atom": -0.643, "structure_is_from": "OQMD"}, {"formula": "Nb2InC", "space_group": "P6_3/mmc", "share_of_atoms": 0.25, "formation_energy_eV_per_atom": -0.525, "structure_is_from": "the Materials Project"}], "energy_above_that_mixture_meV_per_atom": 13}, "structure": {"cell": {"a": 3.212, "c": 14.651}, "sites": [["Zr", "1a", 0, 0, 0], ["Nb", "1a", 0, 0, 0.339], ["Nb", "1b", "1/3", "2/3", 0.5001], ["Nb", "1b", "1/3", "2/3", 0.829], ["In", "1a", 0, 0, 0.6645], ["In", "1b", "1/3", "2/3", 0.1742], ["C", "1c", "2/3", "1/3", 0.4192], ["C", "1c", "2/3", "1/3", 0.9101]], "relaxed_in": "r²SCAN", "before_relaxation": {"source": "a calculated one, made by putting other elements into a structure from the Materials Project or the Crystallography Open Database and relaxing it with the learned potential PET-OMat", "space_group": "P3m1", "cell": {"a": 3.254, "c": 14.524}, "sites": [["Zr", "1a", 0, 0, 0], ["Nb", "1a", 0, 0, 0.3397], ["Nb", "1b", "1/3", "2/3", 0.5004], ["Nb", "1b", "1/3", "2/3", 0.8314], ["In", "1a", 0, 0, 0.6661], ["In", "1b", "1/3", "2/3", 0.1746], ["C", "1c", "2/3", "1/3", 0.4199], ["C", "1c", "2/3", "1/3", 0.9111]]}}, "notes_on_the_results": {"notes": ["Through its 3 C, Zr shares edges with 3 Nb, and corners with 6 Zr (Zr–C–Zr 90°) and 3 Nb. Through their 3 C, Nb1 and Nb2 each share edges with 3 Nb, and corners with 9 Nb (Nb–C–Nb 94 to 180°). Through its 3 C, Nb3 shares edges with 3 Zr, and corners with 3 Zr and 6 Nb (Nb–C–Nb 94°). That count leaves out In.", "No lower state came from starting with parallel spins."]}, "run_times": {"relaxation_and_ground_state": ["The learned potential PET-MAD, first guess at the structure, which DFT may not use (8 atoms): 11 s on 4 vCPUs (AMD EPYC).", "r²SCAN single point, 5 runs (8 atoms): from 9 s (288 k-points, light settings) to 39 s (900 k-points) on 4 vCPUs (Intel Xeon), summing to 1.8 min.", "r²SCAN relaxation, 2 runs (8 atoms): 20 s (288 k-points, 5 steps) and 26 s (900 k-points, 4 steps) on 4 vCPUs (Intel Xeon 6975P-C).", "r²SCAN single point with band energies (8 atoms, 432 k-points, bands at 221 k-points): 20 s on 4 vCPUs (Intel Xeon 6975P-C).", "Together these used 12 vCPU-minutes."]}}